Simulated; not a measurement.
{"formula": "CaCo2SbN", "space_group": "Cmcm", "property": "electric field gradients and quadrupole couplings", "method": {"name": "r²SCAN", "program": "dft", "known_error": "In our tests on 74 crystals, none a known magnet or with a U, 83 quadrupole couplings lay typically 10% from the measured ones, but small ones can be far off, and in four salts with nearly degenerate d orbitals Fe's Mössbauer splittings were mostly 1.6 to 3 times too large."}, "notes": ["The gradients are for atoms at rest. Vzz is the tensor's principal value of largest size. A coupling is the size of eQVzz/h, for the isotope's tabulated quadrupole moment Q (Stone, IAEA, INDC(NDS)-0833, 2021).", "Spin–orbit coupling is left out, which can move the gradients at and beside Sb. In our tests it moved some heavy elements' by next to nothing, and Bi's in Bi₂Se₃ by over half.", "The gradients are those of the magnetic state, whose order, uneven filling of the orbitals or slight distortion can give a site a gradient or an asymmetry that the structure's symmetry forbids. Where it makes a site's atoms differ, the largest is given. An NQR line leaves out the hyperfine field of that order, which would split it.", "The remaining notes are on the crystal's structure and ground state.", "r²SCAN can give a metal moments that are too large, or that the real one lacks, and can choose the wrong order.", "r²SCAN puts the magnetic metals Cr, Fe and Co too low in energy beside many of their compounds, so this crystal's energy above the hull may be too high."], "caution": "Some of these results are doubtful; see the notes after them.", "values": {"sites": {"Ca": {"Vzz_1e21_V_per_m2": 1.84, "asymmetry": 0.97, "isotope": "43Ca", "quadrupole_coupling_size_MHz": 1.81, "highest_NQR_line_MHz": 0.349}, "Co": {"Vzz_1e21_V_per_m2": 5.93, "asymmetry": 0.78, "isotope": "59Co", "quadrupole_coupling_size_MHz": 60.2, "highest_NQR_line_MHz": 12.1}, "Sb": {"Vzz_1e21_V_per_m2": 7.79, "asymmetry": 0.35, "Vzz_axis": "along b", "isotope": "121Sb", "quadrupole_coupling_size_MHz": 102, "highest_NQR_line_MHz": 30.0}, "N": {"Vzz_1e21_V_per_m2": -2.53, "asymmetry": 0.84, "isotope": "14N", "quadrupole_coupling_size_MHz": 1.25, "highest_NQR_line_MHz": 1.2}}}, "structure": {"cell": {"a": 3.869, "b": 11.712, "c": 6.872}, "sites": [["Ca", "4c", 0, 0.4615, 0.25], ["Co", "8f", 0, 0.1437, 0.0587], ["Sb", "4c", 0, 0.7349, 0.25], ["N", "4a", 0, 0, 0]], "relaxed_in": "r²SCAN", "starting_structure": "a calculated one from the Alexandria database"}, "ground_state": {"method": "r²SCAN", "program": "dft", "energy_above_hull_meV_per_atom": 36, "magnetic_order": "antiferromagnetic"}, "notes_on_the_results": {"notes": ["By Löwdin's projections, Sb's p orbital along the axis of Vzz holds 1.23 electrons, and the two across it 1.30 each on average. These counts move charge from anions to cations, so they compare only between sites with like neighbours, and to about 0.03 electron. In our tests an imbalance of under 0.2 electron followed the gradient poorly.", "At Ca, Co and N, a coarser mesh of k-points may change the gradient by up to a quarter, or by 0.04 × 10²¹ V/m² where it is small.", "Where the asymmetry is near 1, Vzz's sign and axis say little."]}, "run_times": {"this_property": ["r²SCAN single point with electric field gradients, 2 runs (10 atoms, spin-polarised): 1.9 min (1,152 k-points) and 3.7 min (2,592 k-points) on 16 vCPUs (AMD EPYC).", "r²SCAN single point (10 atoms, 800 k-points, spin-polarised): 99 s on 16 vCPUs (AMD EPYC).", "Together these used 1.9 vCPU-hours."]}}